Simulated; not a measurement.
{"property": "XPS core-level shifts at a defect", "host": "zinc-blende GaAs", "formula": "GaAs", "space_group": "F-43m", "defect": "Ga on a site of As next to Te on a site of As", "symbol": "Ga_As–Te_As(-1)", "charge": -1, "series": ["Core-level shifts of Te in zinc-blende GaAs", "Core-level shifts of the host's atoms around a guest on a site of As next to Ga on a site of As in zinc-blende GaAs"], "method": "Every value is calculated by DFT, and not measured, in the plane-wave PAW program VASP 6.6.1. The cell has 216 sites, on a lattice from r²SCAN in our DFT code, with one mean-value k-point, a cutoff of 410 eV, a finer grid for the density than usual and the PAW files As_GW, Ga_GW and Te_GW. The Ga that gets a hole has Ga_d_GW instead, whose d shell is in the valence, both with the hole and without, but not in the relaxation or the table of atoms. The start is the lowest state of this charge in an earlier search of many sites, shapes and spins, in r²SCAN and HSE06. Its relaxation is in the meta-GGA r²SCAN, as a closed shell. That state's bonds, charges and core levels are used to choose at most three atoms, within 5.5 Å of the defect. On that structure, r²SCAN, the screened hybrid HSE06 and the GGA PBEsol give each one's binding energy as the difference of two total energies (ΔSCF), without and with a whole core hole. Its electron leaves the cell, the valence electrons relax, and the atoms and the other core electrons are held. The hole has no spin, and there is no spin–orbit coupling. Such an energy holds a constant of the PAW file, so only its shift is given, from a reference in the same supercell. Our own code aligns each cell with the perfect one by its far atoms' core levels, and takes out the potential of a charged defect's images, as Kumagai and Oba's point charges (Phys. Rev. B 89, 195205) in the crystal's calculated static permittivity. Bader charges are from critic2, with the smooth valence density summed in the whole density's basins, so they can differ from all-electron ones. The warm-ups start from neutral atoms' density, which in a charged cell draws a harmless warning from VASP's mixer (BRMIX).", "definitions": "A positive shift is to a higher binding energy. It's that between two peaks of one sample, with one Fermi level, in the limit of few defects. A defect that moves the Fermi level also moves all the peaks together, which isn't counted. A charged defect's own potential is counted, with no screening by free carriers or by a nearby defect of the other sign. The initial-state part is from the Kohn–Sham core level in the ground state, and the screening part is the rest, which is negative where the electrons screen the hole better than at the reference. The final state is the one that an SCF with a closed shell reached, and there are no satellites, widths or intensities. Few atoms lie beside a dilute defect, so a shift doesn't show that its peak could be seen. A small v is a vacancy.", "lab_check": "This method missed its lab check, whose mark was a mean miss of 25%. On 36 shifts of a host's atom with one or two known bonds changed, r²SCAN's mean miss was 0.63 eV, or 56% of the measured shifts' mean size (59% in HSE06 and 52% in PBEsol). Of the 34 that were measured at 0.3 eV or more, it gave 33 the right sign and 1 almost no shift, but it gave the smaller shift of Si–H in silicon the wrong sign. All are lines of O, C, Si, Ge or As, so no metal's line was checked, and none was measured at a lone defect in a bulk crystal. They are of the same bond at a surface, at an interface or in a film, where its strain, screening and charge differ. Our shift was too large in 13 of the 14 where our defect was charged (mostly O–H), and too small in 15 of the 22 where it was neutral. On 6 shifts between two forms of a guest, mostly in heavily doped or implanted samples, r²SCAN's mean miss was 2.55 eV (89%), with every sign right. Most of that miss is from two shifts in SiO₂ between forms of opposite charge, which it made about 2.5 times too large.", "known_error": "In our tests in r²SCAN, a cell about twice as large moved 35 shifts at 16 charged defects by a mean 0.02 eV (1.5% of their mean size) and at most 0.08, and 12 shifts at 6 neutral ones by a mean 0.04 eV (6%) and at most 0.15, at a deep defect in silicon. A cutoff of 600 eV with harder PAW files for the light elements moved 20 shifts by a mean 0.01 eV (0.7%). Like atoms' core levels in the perfect cells differ by up to 0.04 eV, and mostly by under 0.01, so a shift of under 0.1 eV means little. Searching 61 defects again, with three times the random moves, found a lower state at 7 of their 183 stable charges (4%).", "notes": ["With one k-point, atoms that should be alike beside a deep defect in silicon can differ in their places and shifts, and the most shifted of them is the one given. This host's narrow gap probably gives it the same error.", "This PAW file for As freezes the shallow 3d shell that holds the hole, which can put its shifts off, above all beside O or F. "], "lines": [{"line": "Te 3d", "atom": "Te2", "which": "the defect's own Te", "neighbours_in_r²SCAN": "4 Ga at 2.64 to 2.74 Å", "Bader_charge_in_r²SCAN_e": -0.49, "against": "the line of Te_As(+1) in the same crystal", "shift_eV": {"r²SCAN": -0.57, "HSE06": -0.58, "PBEsol": -0.54}, "agreement_between_methods": "The three methods agree on the sign. They span 0.04 eV, or 7% of their mean size.", "parts_in_r²SCAN_eV": {"initial_state": -0.56, "screening": -0.01}, "alignment_and_images_included_in_r²SCAN_eV": -0.34, "reference_sites_in_r²SCAN": [{"neighbours": "4 Ga at 2.68 Å", "Bader_charge_e": -0.49}]}, {"line": "Ga 2p", "atom": "Ga1", "which": "part of the defect itself, on no site of Ga's own or sharing one", "neighbours_in_r²SCAN": "4 Ga at 2.35 to 2.36 Å", "Bader_charge_in_r²SCAN_e": -0.05, "against": "the line of Ga in the perfect crystal", "shift_eV": {"r²SCAN": -1.99, "HSE06": -2.05, "PBEsol": -1.74}, "agreement_between_methods": "The three methods agree on the sign. They span 0.31 eV, or 16% of their mean size.", "parts_in_r²SCAN_eV": {"initial_state": -1.6, "screening": -0.39}, "alignment_and_images_included_in_r²SCAN_eV": -0.13, "reference_sites_in_r²SCAN": [{"neighbours": "4 As at 2.45 Å", "Bader_charge_e": 0.67}]}, {"line": "As 3d", "atom": "As12", "which": "of the As at and around the defect, the one with the largest initial-state shift, which is on or near a site of its own, 4.0 Å from the nearest part of the defect", "neighbours_in_r²SCAN": "4 Ga at 2.43 to 2.48 Å", "Bader_charge_in_r²SCAN_e": -0.67, "against": "the line of As in the perfect crystal", "shift_eV": {"r²SCAN": -0.4, "HSE06": -0.41, "PBEsol": -0.36}, "agreement_between_methods": "The three methods agree on the sign. They span 0.05 eV, or 13% of their mean size.", "parts_in_r²SCAN_eV": {"initial_state": -0.38, "screening": -0.02}, "alignment_and_images_included_in_r²SCAN_eV": -0.12, "reference_sites_in_r²SCAN": [{"neighbours": "4 Ga at 2.45 Å", "Bader_charge_e": -0.67}]}], "structure_in_r²SCAN": {"shape": "One Ga lies on a 4-fold site of As, with 4 Ga at 2.35 to 2.36 Å. One Te lies on a 4-fold site of As, with 4 Ga at 2.64 to 2.74 Å. Those two atoms are 4.07 Å apart.", "largest_force_eV_per_Å": 0.03, "triplet_above_the_closed_shell_at_this_structure_and_k_point_eV": 1.29, "references": {"Te_As(+1)": "One Te lies on a 4-fold site of As, with 4 Ga at 2.68 Å."}, "primitive_cell_Å": ["2.8340 -2.8341 0.0000", "-2.8340 0.0000 -2.8340", "2.8340 2.8341 0.0000"], "supercell_matrix": [[3, 6, 3], [3, 0, 3], [3, 0, -3]], "nearest_image_Å": 17}, "run_times": ["r²SCAN relaxation in VASP, with core levels and a triplet's single point, 2 runs (216 atoms): 887 to 1,839 s each on 16 vCPUs (AMD EPYC).", "r²SCAN relaxation of the perfect cell in VASP, with core levels (216 atoms): 655 s on 16 vCPUs (AMD EPYC).", "r²SCAN single point in VASP, and its Bader charges in critic2, 3 runs (216 atoms): 591 to 976 s each on 16 vCPUs (AMD EPYC).", "r²SCAN single points without a core hole and with each, in VASP, from a semilocal warm-up, 5 runs (216 atoms): 730 to 1,749 s each on 16 vCPUs (AMD EPYC, Intel Xeon).", "HSE06 single point without a core hole, in VASP, from a semilocal warm-up, 5 runs (216 atoms): 1,531 to 2,547 s each on 16 vCPUs (AMD EPYC, Intel Xeon).", "HSE06 single point with a core hole, in VASP, from a semilocal warm-up, 6 runs (216 atoms): 1,613 to 3,423 s each on 16 vCPUs (AMD EPYC, Intel Xeon).", "PBEsol single points without a core hole and with each, in VASP, from a semilocal warm-up, 5 runs (216 atoms): 411 to 677 s each on 16 vCPUs (AMD EPYC).", "PBEsol single point without a core hole, in VASP, from a semilocal warm-up (216 atoms): 140 s on 16 vCPUs (Intel Xeon)."]}